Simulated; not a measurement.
{"formula": "PtSe2Br2", "space_group": "C2/m", "property": "relaxed structure and formation energy", "method": {"name": "r²SCAN+rVV10", "program": "dft", "known_error": "On layered crystals in our tests, it missed measured formation enthalpies by 0.08 eV per atom and volumes by 1.9% on average. Its competing phases and elements may have used any of our builds. Put on one zero, their energies agreed within 0.13 meV per atom in nine of ten, but about one magnetic run in fifty ended in another state."}, "notes": ["A learned potential took the relaxation's first steps, and DFT finished it. No distortion of lower symmetry was looked for, except any that an order of spins or orbitals brings, so the crystal may be unstable against one.", "The values with spin–orbit coupling rest on a further run, with no atom moved. All the others leave it out.", "The hull is built from a list of measured and predicted phases of these elements, in the same method. Most of those were relaxed by a learned potential and then loosely by DFT, which in a few left the potential's cell as it was.", "In our tests the cohesive energies of 22 transition metals missed by 0.4 eV per atom on average, and a compound carries its elements' errors in proportion.", "The formation energy is relative to fcc Pt, trigonal Se and solid Br₂.", "Our list of phases has no other structure of this formula, so none was compared."], "caution": "Some of these results are doubtful; see the notes after them.", "values": {"formation_energy_eV_per_atom": -0.378, "energy_above_hull_meV_per_atom": 0, "cohesive_energy_eV_per_atom": 3.28, "band_gap_eV": 0.94, "gap_is_direct": false, "least_direct_gap_eV": 1.04, "density_g_per_cm3": 6.9, "volume_Å3_per_atom": 24.69, "magnetic_order": "none", "formation_energy_with_spin_orbit_eV_per_atom": -0.372, "band_gap_with_spin_orbit_eV": 0.95, "least_direct_gap_with_spin_orbit_eV": 1.03, "dimensions_of_bonding": 2, "is_polar": false, "nearest_neighbours_Å": {"Se–Se": 2.4, "Pt–Br": 2.48}, "neighbours": {"Pt": "2 Br at 2.48 Å and 4 Se at 2.52 Å [PtBr₂Se₄ octahedron, angles 83 to 97°]", "Se": "1 Se at 2.40 Å and 2 Pt at 2.52 Å", "Br": "1 Pt at 2.48 Å"}, "shortest_distances_of_other_pairs_Å": {"Pt–Pt": 3.78}, "lowest_mixture_of_other_formulas": [{"formula": "PtSe2Br8", "space_group": "P2_1/c", "share_of_atoms": 0.55, "formation_energy_eV_per_atom": -0.253, "structure_is_by_analogy": true}, {"formula": "PtSe2", "space_group": "P-3m1", "share_of_atoms": 0.45, "formation_energy_eV_per_atom": -0.443, "structure_is_from": "the Materials Project"}], "energy_above_that_mixture_meV_per_atom": -40}, "structure": {"cell": {"a": 14.173, "b": 3.78, "c": 4.665, "beta": 98.9}, "sites": [["Pt", "2a", 0, 0, 0], ["Se", "4i", 0.4417, 0, 0.2846], ["Br", "4i", 0.1666, 0, 0.2578]], "relaxed_in": "r²SCAN+rVV10", "before_relaxation": {"source": "a guess, made by putting other elements into another crystal's structure, and relaxing or resizing it with learned potentials", "space_group": "C2/m", "cell": {"a": 15.344, "b": 3.808, "c": 4.674, "beta": 101.15}, "sites": [["Pt", "2a", 0, 0, 0], ["Se", "4i", 0.4459, 0, 0.2804], ["Br", "4i", 0.1564, 0, 0.2753]]}}, "notes_on_the_results": {"notes": ["Through its 4 Se and 2 Br, Pt shares edges with 2 Pt.", "The strongest bonds, judged by their lengths, form layers, and the shortest contact between those is Br–Br at 3.55 Å.", "No moments survive from a start with parallel spins.", "The band gap is indirect, from the zone-boundary point k = (1, 0, −0.5) to a point near k = (0, 0.41, 0). The least direct gap lies at the zone-boundary point k = (1, 0, −0.5). Here k is in the reciprocal axes of the conventional cell.", "In our tests on compounds of Rh, Ir, Pd, Pt or Au with oxygen or a halogen, so narrow a gap in r²SCAN+rVV10 was typically 45 to 65% narrower than HSE06's, which may itself be too wide."]}, "run_times": {"relaxation_and_ground_state": ["The learned potential PET-MAD, first guess at the structure, which DFT may not use (5 atoms): 12 s on 4 vCPUs (Intel Xeon).", "r²SCAN+rVV10 single point, 3 runs (5 atoms): from 7 s (120 k-points) to 14 s (72 k-points, spin-polarised) on 4 vCPUs (Intel Xeon), summing to 34 s.", "r²SCAN+rVV10 relaxation (5 atoms, 144 k-points, 8 steps): 24 s on 4 vCPUs (Intel Xeon).", "r²SCAN+rVV10 relaxation, 2 runs (5 atoms, 4 steps): 7 s (160 k-points) and 7 s (288 k-points) on 16 vCPUs.", "r²SCAN+rVV10 single point with band energies (5 atoms, 196 k-points, bands at 282 k-points): 7 s on 16 vCPUs (AMD EPYC).", "r²SCAN+rVV10 single point with band energies, 2 runs (5 atoms, 196 k-points): 11 s (bands at 25 k-points) and 26 s (bands at 55 k-points) on 4 vCPUs (Intel Xeon).", "r²SCAN+rVV10+SOC single point with band energies (5 atoms, 120 k-points, bands at 13 k-points): 5 s on 16 vCPUs (AMD EPYC).", "Together these used 14 vCPU-minutes."]}}